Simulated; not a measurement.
{"formula": "Ti6NiIn2", "space_group": "P-62m", "property": "relaxed structure and formation energy", "method": {"name": "r²SCAN", "program": "dft", "known_error": "On alloys and other crystals with few anions or none in our tests, it missed measured formation enthalpies by 0.05 eV per atom and volumes by 1.5% on average. Its competing phases and elements may have used any of our builds. Put on one zero, their energies agreed within 0.13 meV per atom in nine of ten, but about one magnetic run in fifty ended in another state."}, "notes": ["The hull is built from a list of measured and predicted phases of these elements, in the same method. Most of those were relaxed by a learned potential and then loosely by DFT, which in a few left the potential's cell as it was.", "In our tests the cohesive energies of 22 transition metals missed by 0.4 eV per atom on average, and a compound carries its elements' errors in proportion.", "The states at the Fermi level are averaged over about 0.1 eV.", "A label such as Ti1 counts that element's sites, in the structure's order.", "The formation energy is relative to ω-Ti (lower in r²SCAN than its usual form), ferromagnetic fcc Ni and tetragonal In.", "Our list of phases has no other structure of this formula, so none was compared.", "r²SCAN can give a metal moments that are too large, or that the real one lacks, and can choose the wrong order."], "caution": "Some of these results are doubtful; see the notes after them.", "values": {"formation_energy_eV_per_atom": -0.22, "energy_above_hull_meV_per_atom": 37, "cohesive_energy_eV_per_atom": 4.39, "band_gap_eV": 0.0, "states_at_fermi_level_per_eV_per_atom": 0.61, "unenhanced_sommerfeld_coefficient_mJ_per_K2_per_mol_of_atoms": 1.44, "density_g_per_cm3": 5.98, "volume_Å3_per_atom": 17.74, "magnetic_order": "antiferromagnetic", "kind_of_order_is_decided_in_this_method": true, "net_moment_μB_per_formula_unit": 0.0, "dimensions_of_bonding": 3, "is_polar": false, "nearest_neighbours_Å": {"Ti–Ni": 2.45, "Ti–In": 2.87}, "neighbours": {"Ti1": "4 In at 2.87 Å, 1 Ni at 2.87 Å and 8 Ti (4 at 2.98, 2 at 3.18 and 2 at 3.29 Å)", "Ti2": "2 Ni at 2.45 Å (81° apart), 2 In at 2.94 Å and 10 Ti at 2.98 to 3.29 Å", "Ni": "9 Ti (6 at 2.45 and 3 at 2.87 Å)", "In": "9 Ti (6 at 2.87 and 3 at 2.94 Å) and 2 In at 3.18 Å"}, "shortest_distances_of_other_pairs_Å": {"Ni–Ni": 3.18}, "lowest_mixture_of_other_formulas": [{"formula": "Ti3In", "space_group": "I4/mmm", "share_of_atoms": 0.741, "formation_energy_eV_per_atom": -0.197, "structure_is_from": "the Materials Project"}, {"formula": "Ti2Ni2In", "space_group": "P4_2/mnm", "share_of_atoms": 0.185, "formation_energy_eV_per_atom": -0.444, "structure_is_from": "the Materials Project"}, {"formula": "TiNi", "space_group": "Cmcm", "share_of_atoms": 0.074, "formation_energy_eV_per_atom": -0.4, "structure_is_from": "the Materials Project"}], "energy_above_that_mixture_meV_per_atom": 37}, "structure": {"cell": {"a": 7.612, "c": 3.182}, "sites": [["Ti", "3f", 0.3772, 0, 0], ["Ti", "3g", 0.7559, 0, 0.5], ["Ni", "1a", 0, 0, 0], ["In", "2d", "1/3", "2/3", 0.5]], "relaxed_in": "r²SCAN", "before_relaxation": {"source": "a guess, made by putting other elements into a known structure and scaling its cell", "space_group": "P-62m", "cell": {"a": 7.523, "c": 3.24}, "sites": [["Ti", "3f", 0.4025, 0, 0], ["Ti", "3g", 0.7462, 0, 0.5], ["Ni", "1a", 0, 0, 0], ["In", "2d", "1/3", "2/3", 0.5]]}}, "notes_on_the_results": {"notes": ["DFT reaches this structure both by itself and after a learned potential has taken the relaxation's first steps. No distortion of lower symmetry was looked for, except any that an order of spins or orbitals brings, so the crystal may be unstable against one.", "In its magnetic order, a distortion shifts atoms by up to 0.01 Å, which is averaged out in the structure that is given."]}, "run_times": {"relaxation_and_ground_state": ["The learned potential PET-OMat, first guess at the structure, which DFT may not use (9 atoms): 13 s on 4 vCPUs (AMD EPYC).", "r²SCAN single point, 13 runs (9 atoms): from 11 s (275 k-points, light settings) to 43 s (63 k-points, spin-polarised) on 4 vCPUs (AMD EPYC), summing to 5.4 min.", "r²SCAN single point, 3 runs (18 atoms, spin-polarised): from 19 s (150 k-points, light settings) to 42 s (288 k-points) on 16 vCPUs (AMD EPYC), summing to 95 s.", "r²SCAN relaxation, 5 runs (spin-polarised): from 15 s (9 atoms, 300 k-points, 6 steps) to 79 s (18 atoms, 150 k-points, 6 steps) on 16 vCPUs (AMD EPYC), summing to 2.9 min.", "r²SCAN relaxation (9 atoms, 144 k-points, 6 steps): 18 s on 4 vCPUs (AMD EPYC).", "r²SCAN single point with band energies (18 atoms, 288 k-points, bands at 136 k-points, spin-polarised): 95 s on 16 vCPUs (AMD EPYC).", "Together these used 2.0 vCPU-hours."]}}